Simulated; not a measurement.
{"formula": "KNb2Cl11", "space_group": "P-1", "property": "band gap under pressure", "method": {"name": "r²SCAN+rVV10, from cells of slightly less and more volume with the shape and atoms relaxed, at 0 K", "program": "dft", "known_error": "In our tests of r²SCAN on nine mostly stiff crystals without moments, the gap's dE/d ln V was on average 1.0 eV from the measured one and its dE/dP 7 meV per GPa, though a soft crystal's error per GPa can be many times that."}, "notes": ["Its molecules, chains or layers are only weakly bound to one another, so the modulus, and any slope per GPa, is rough.", "The remaining notes are on the crystal's structure and ground state.", "The gap of a halide in r²SCAN+rVV10 is typically 25 to 35% too narrow, by our tests."], "caution": "Some of these results are doubtful; see the notes after them.", "structure": {"cell": {"a": 6.678, "b": 6.829, "c": 16.9, "alpha": 79.16, "beta": 78.34, "gamma": 85.23}, "sites": [["K", "2i", 0.2436, 0.2416, 0.0099], ["Nb", "2i", 0.167, 0.6713, 0.1647], ["Nb", "2i", 0.3243, 0.8281, 0.5915], ["Cl", "2i", -0.0007, 0.8763, 0.6583], ["Cl", "2i", 0.048, 0.0363, 0.8518], ["Cl", "2i", 0.1029, 0.5149, 0.8489], ["Cl", "2i", 0.0885, 0.6376, 0.3038], ["Cl", "2i", 0.22, 0.7085, 0.4876], ["Cl", "2i", 0.2558, 0.7206, 0.0108], ["Cl", "2i", 0.314, 0.1689, 0.4994], ["Cl", "2i", 0.3809, 0.3814, 0.1676], ["Cl", "2i", 0.4151, 0.5213, 0.6552], ["Cl", "2i", 0.4499, 0.87, 0.1501], ["Cl", "2i", 0.4631, 0.9935, 0.6737]], "relaxed_in": "r²SCAN+rVV10", "starting_structure": "a calculated one from the Materials Project"}, "values": {"gap_slope_with_pressure_meV_per_GPa": -62.1, "gap_slope_with_log_volume_eV": 0.8, "least_direct_gap_slope_with_log_volume_eV": 0.8, "hydrostatic_bulk_modulus_GPa": 12.9}, "ground_state": {"method": "r²SCAN+rVV10", "program": "dft", "energy_above_hull_meV_per_atom": 1, "band_gap_eV": 2.34, "magnetic_order": "none"}, "notes_on_the_results": {"notes": ["With 2% less and more volume (steps of 0.02 in ln V), and the shape and atoms relaxed, the pressure changes by +0.28 and −0.23 GPa, which is a bulk modulus of 12.9 GPa. Each 1% of volume changes a by 0.33%, b by 0.28% and c by 0.31%, and the angles too.", "The r²SCAN+rVV10 gap changes by −16 meV when squeezed and by +16 meV when stretched, so dE/d ln V is 0.80 eV and dE/dP is −62.1 meV per GPa.", "The gap stays direct, so the least direct gap has nearly the same slope.", "A slope of under 1 eV in the volume is within the method's error, so even its sign is unsure."]}, "run_times": {"this_property": ["r²SCAN+rVV10 relaxation in a fixed cell, 11 runs (28 atoms, 60 k-points): from 30 s (1 step) to 2.4 min (6 steps) on 16 vCPUs (Intel Xeon), summing to 16 min.", "r²SCAN+rVV10 single point with band energies, 3 runs (28 atoms, 16 k-points, bands at 36 k-points): 19 to 24 s each on 16 vCPUs (Intel Xeon), summing to 66 s.", "Together these used 4.7 vCPU-hours."]}}